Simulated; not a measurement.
{"formula": "Ho2Au2In", "space_group": "P4/mbm", "property": "plasma frequency and Fermi velocity", "method": {"name": "r²SCAN", "program": "Our DFT code and BoltzTraP2 26.3.1", "known_error": "In our tests on 28 metals, its plasma frequencies missed the measured ones by 13% in the median and were mostly too high, most of all in the magnets Fe and FeSn, at 1.7 and 2.6 times the measured."}, "notes": ["BoltzTraP2 interpolated the bands from 1530 irreducible k-points. The sums over the Fermi surface are at 300 K, without spin–orbit coupling. The plasma frequency is Drude's, unscreened. All electrons are taken to have one mean free path λ, which isn't calculated. Correlations that make electrons heavier are left out.", "The remaining notes are on the crystal's structure and ground state.", "Ho is calculated as trivalent, with its 4f electrons held in the core, so their moment and levels are left out. Its PAW file is pslibrary's, regenerated with an added f projector that was set by agreement with VASP.", "The ground state's values with spin–orbit coupling are our DFT code's without it, plus the changes that VASP finds in r²SCAN, since our DFT code can't add it with our PAW files that hold 4f electrons in the core."], "values": {"plasma_frequency_eV": 4.02, "rms_fermi_velocity_1e5_m_per_s": 4.96, "resistivity_times_mean_free_path_1e-16_ohm_m2": 16.8, "lowest_plasma_frequency_eV": 3.02, "highest_plasma_frequency_eV": 5.51, "resistivity_times_mean_free_path_along_best_axis_1e-16_ohm_m2": 9.3, "resistivity_times_mean_free_path_along_worst_axis_1e-16_ohm_m2": 28.3}, "structure": {"cell": {"a": 7.884, "c": 3.678}, "sites": [["Ho", "4g", 0.1688, 0.6688, 0], ["Au", "4h", 0.3711, 0.8711, 0.5], ["In", "2b", 0, 0, 0.5]], "relaxed_in": "r²SCAN", "starting_structure": "a calculated one from the Materials Project"}, "ground_state": {"method": "r²SCAN", "program": "our DFT code", "energy_above_hull_meV_per_atom": 0, "magnetic_order_without_4f_moments": "none"}, "notes_on_the_results": {"notes": ["The plasma frequency is 3.02 eV in the ab plane and 5.51 along c, with a root mean square of 4.02. On their own k-mesh, these sums have 0.58 states per eV and atom at the Fermi level.", "The resistivity times λ is 28.3 × 10⁻¹⁶ Ω m² in the ab plane and 9.30 along c, with a harmonic mean of 16.8."]}, "run_times": {"this_property": ["Our DFT code, r²SCAN single point with band energies (10 atoms, 192 k-points, bands at 48 k-points): 25 s on 4 vCPUs (AMD EPYC).", "Our DFT code, r²SCAN single point with band energies, 9 runs (10 atoms, 192 k-points): from 11 s (bands at 100 k-points) to 34 s (bands at 765 k-points) on 16 vCPUs, summing to 3.1 min.", "BoltzTraP2, band interpolation and Boltzmann transport, 5 runs (10 atoms, 8 bands): from 7 s (48 irreducible k-points) to 21 s (1,530 irreducible k-points) on 4 vCPUs (AMD EPYC), summing to 54 s.", "Together these used 56 vCPU-minutes."]}}